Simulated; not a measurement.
{"formula": "V2MoRh", "space_group": "Cmcm", "property": "relaxed structure and formation energy", "method": {"name": "r²SCAN", "program": "dft", "known_error": "On magnetic metals in our tests, it missed measured formation enthalpies by 0.08 eV per atom and volumes by 2% on average. Its competing phases and elements may have used any of our builds. Put on one zero, their energies agreed within 0.13 meV per atom in nine of ten, but about one magnetic run in fifty ended in another state."}, "notes": ["A learned potential took the relaxation's first steps, and DFT finished it. No distortion of lower symmetry was looked for, except any that an order of spins or orbitals brings, so the crystal may be unstable against one.", "The hull is built from a list of measured and predicted phases of these elements, in the same method. Most of those were relaxed by a learned potential and then loosely by DFT, which in a few left the potential's cell as it was.", "In our tests the cohesive energies of 22 transition metals missed by 0.4 eV per atom on average, and a compound carries its elements' errors in proportion.", "The states at the Fermi level are averaged over about 0.1 eV.", "The formation energy is relative to bcc V, bcc Mo and fcc Rh.", "Our list of phases has no other structure of this formula, so none was compared.", "r²SCAN can give a metal moments that are too large, or that the real one lacks, and can choose the wrong order."], "structure": {"cell": {"a": 6.105, "b": 8.588, "c": 4.241}, "sites": [["V", "8g", 0.2418, 0.1236, 0.25], ["Mo", "4c", 0, 0.8698, 0.25], ["Rh", "4c", 0, 0.3843, 0.25]], "relaxed_in": "r²SCAN", "before_relaxation": {"source": "a calculated one from the Open Quantum Materials Database", "space_group": "Cmcm", "cell": {"a": 6.116, "b": 8.6, "c": 4.237}, "sites": [["V", "8g", 0.2386, 0.1232, 0.25], ["Mo", "4c", 0, 0.8687, 0.25], ["Rh", "4c", 0, 0.3851, 0.25]]}}, "values": {"formation_energy_eV_per_atom": -0.277, "energy_above_hull_meV_per_atom": 30, "cohesive_energy_eV_per_atom": 5.38, "band_gap_eV": 0.0, "states_at_fermi_level_per_eV_per_atom": 0.82, "unenhanced_sommerfeld_coefficient_mJ_per_K2_per_mol_of_atoms": 1.93, "density_g_per_cm3": 8.98, "volume_Å3_per_atom": 13.9, "magnetic_order": "ferrimagnetic", "kind_of_order_is_decided_in_this_method": true, "net_moment_μB_per_formula_unit": 0.93, "dimensions_of_bonding": 3, "is_polar": false, "nearest_neighbours_Å": {"V–Mo": 2.58, "V–Rh": 2.59}, "neighbours": {"V": "4 Mo (2 at 2.58, 1 at 2.63 and 1 at 2.64 Å), 4 Rh (1 at 2.59, 2 at 2.64 and 1 at 2.68 Å) and 6 V at 2.95 to 3.15 Å", "Mo": "8 V (4 at 2.58, 2 at 2.63 and 2 at 2.64 Å), 4 Rh (2 at 3.04 and 2 at 3.06 Å) and 2 Mo at 3.08 Å", "Rh": "8 V (2 at 2.59, 4 at 2.64 and 2 at 2.68 Å), 2 Rh at 2.91 Å and 4 Mo (2 at 3.04 and 2 at 3.06 Å)"}, "lowest_mixture_of_other_formulas": [{"formula": "V6Mo5Rh", "space_group": "Immm", "share_of_atoms": 0.6, "formation_energy_eV_per_atom": -0.216, "structure_is_from": "Alexandria"}, {"formula": "VRh", "space_group": "Cmmm", "share_of_atoms": 0.4, "formation_energy_eV_per_atom": -0.442, "structure_is_from": "the Materials Project"}], "energy_above_that_mixture_meV_per_atom": 30}, "run_times": {"relaxation_and_ground_state": ["The learned potential PET-OMat, first guess at the structure, which DFT may not use (8 atoms): 10 s on 4 vCPUs (AMD EPYC).", "r²SCAN single point, 9 runs (8 atoms): from 9 s (90 k-points, spin-polarised) to 34 s (420 k-points, spin-polarised, light settings) on 4 vCPUs (AMD EPYC), summing to 3.1 min.", "r²SCAN single point, 12 runs (spin-polarised): from 10 s (8 atoms, 420 k-points, light settings) to 34 s (16 atoms, 256 k-points, light settings) on 16 vCPUs (AMD EPYC), summing to 4.2 min.", "r²SCAN relaxation, 2 runs (8 atoms, spin-polarised): 16 s (360 k-points, 5 steps) and 17 s (768 k-points, 4 steps) on 16 vCPUs (AMD EPYC).", "r²SCAN single point, 2 runs (8 atoms, 420 k-points, spin-polarised, light settings): 4.0 to 4.6 min each on 4 vCPUs (AMD EPYC).", "r²SCAN single point, 4 runs (spin-polarised, light settings): from 41 s (16 atoms, 210 k-points) to 3.4 min (8 atoms, 420 k-points) on 16 vCPUs (AMD EPYC), summing to 6.8 min.", "r²SCAN single point with band energies (8 atoms, 768 k-points, bands at 346 k-points, spin-polarised): 23 s on 16 vCPUs (AMD EPYC).", "Together these used 4.0 vCPU-hours."]}}